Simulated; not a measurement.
{"formula": "SrIr2Ga5", "space_group": "Immm", "property": "plasma frequency and Fermi velocity", "method": {"name": "r²SCAN", "program": "The DFT code and BoltzTraP2 26.3.1", "known_error": "In our tests on 28 metals, its plasma frequencies missed the measured ones by 13% in the median and were mostly too high, most of all in the magnets Fe and FeSn, at 1.7 and 2.6 times the measured."}, "notes": ["BoltzTraP2 interpolated the bands from 645 irreducible k-points. The sums over the Fermi surface are at 300 K, without spin–orbit coupling. The plasma frequency is Drude's, unscreened. All electrons are taken to have one mean free path λ, which isn't calculated. Correlations that make electrons heavier are left out."], "values": {"plasma_frequency_eV": 4.62, "rms_fermi_velocity_1e5_m_per_s": 6.06, "resistivity_times_mean_free_path_1e-16_ohm_m2": 14.5, "lowest_plasma_frequency_eV": 4.23, "highest_plasma_frequency_eV": 5.29, "resistivity_times_mean_free_path_along_best_axis_1e-16_ohm_m2": 11.6, "resistivity_times_mean_free_path_along_worst_axis_1e-16_ohm_m2": 16.7}, "structure": {"cell": {"a": 4.05, "b": 7.193, "c": 10.329}, "sites": [["Sr", "2a", 0, 0, 0], ["Ir", "4j", 0.5, 0, 0.27], ["Ga", "2d", 0.5, 0, 0.5], ["Ga", "8l", 0, 0.1979, 0.3462]], "relaxed_in": "r²SCAN", "starting_structure": "a calculated one from the Alexandria database"}, "ground_state": {"method": "r²SCAN", "program": "dft", "energy_above_hull_meV_per_atom": 31, "magnetic_order": "none"}, "notes_on_the_results": {"notes": ["The plasma frequency is 5.29 eV along a, 4.27 along b and 4.23 along c, with a root mean square of 4.62. On their own k-mesh, these sums have 0.42 states per eV and atom at the Fermi level.", "The resistivity times λ is 11.6 × 10⁻¹⁶ Ω m² along a, 16.4 along c and 16.7 along b, with a harmonic mean of 14.5."]}, "run_times": {"this_property": ["r²SCAN single point with band energies (8 atoms, 288 k-points, bands at 98 k-points): 26 s on 4 vCPUs (AMD EPYC).", "r²SCAN single point with band energies, 4 runs (8 atoms, 288 k-points): from 12 s (bands at 244 k-points) to 18 s (bands at 645 k-points) on 16 vCPUs (AMD EPYC), summing to 62 s.", "BoltzTraP2, band interpolation and Boltzmann transport, 3 runs (8 atoms, 6 bands): from 6 s (98 irreducible k-points) to 8 s (645 irreducible k-points) on 4 vCPUs (Intel Xeon), summing to 21 s.", "Together these used 20 vCPU-minutes."]}}